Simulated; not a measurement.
{"film": "Ni", "face": "Ni(111)", "precursor": "Ni(CH2CHCH2)Cp", "co_reactants": ["CH3CH2OH"], "abbreviations": {"CpH": "cyclopentadiene, C5H6", "Cp": "cyclopentadienyl, C5H5"}, "about": "A calculated cycle of thermal atomic layer deposition (ALD), in growth on one face of the film itself, so it says nothing of nucleation on another material. Its values are calculated, and use a measurement only where they say so. The precursor and the process may never have been tried, and volatility wasn't calculated. * marks an adsorbed species, (g) a gas and (s) a solid. Formulas show which atoms are joined, and no multiple bonds.", "caveat": "In rev-vdW-DF2's tests of this slab with Cl, CO and an adatom, a finer k-mesh than the energies' moved an energy of adsorption by up to 0.01 eV (0.8%), a wider cell (where the site was the same) by 0.007 eV (0.4%), and more held layers by 0.01 eV (0.6%), where the percentages are of those energies' mean size. r²SCAN+rVV10 makes the clean slab a stronger magnet than rev-vdW-DF2 does (0.81 μB an atom against 0.65), and can stand apart on it: counted from CH₄ and H₂, it puts a C atom 0.48 eV higher, against at most 0.13 on the pure metals without spin.", "series": ["Thermal ALD on Ni(111) with CH3CH2OH, in which the metal's precursor changes", "Thermal ALD on Ni(111) from Ni(CH2CHCH2)Cp, in which the co-reactant changes", "Thermal ALD from Ni(CH2CHCH2)Cp and CH3CH2OH, in which the film or its face changes"], "conditions": "Ni(CH2CHCH2)Cp at 10 Pa for 2 s, then CH3CH2OH at 100 Pa for 10 s, each followed by 5 s in vacuum.", "method": {"slab": "The slab was cut from the crystal at rev-vdW-DF2's lattice (a = 3.497 Å), and is 6.1 Å thick, with its lowest 50% of atoms held. It's a magnet in rev-vdW-DF2, with up to 0.7 μB on an atom, and the learned potentials that proposed its structures take no spin.", "dft": "Plane-wave PAW DFT in our DFT code. Each adsorbed fragment and each step was calculated alone on a slab about 11 to 14 Å wide. Learned potentials proposed poses and paths, and rev-vdW-DF2 gave the structures and the adsorbates' harmonic vibrations. r²SCAN+rVV10, optB88-vdW and RPBE are single points on those. optB88-vdW is close kin to rev-vdW-DF2, so their agreement shows little. RPBE has no dispersion, and can leave a molecule unbound on those structures, which acts as a false barrier to its landing, so its kinetics means little for bulky precursors.", "network": "The steps were listed by rule: the loss of each ligand, the scissions of small fragments, chosen transfers of H and of ligands, and the ways to volatile products. A step outside that list may be faster. A metal complex or silane that any of our cycles doses is taken only in the pose in which it lands, even where a step makes it on the face. Some have a form that is lower by 0.2 to about 2 eV, so such a step can be far too slow. A larger ligand breaks down only by the one or two routes that a rough search with the learned potential PET-MAD found easiest, and takes H in one order. That choice matters: for one Ru precursor, adding other cycles' carbon fragments cut the growth 7 to 600 times, and the precursor's own deposition thousands of times.", "rates": "Harmonic transition-state theory, on the adsorbates' own modes less a saddle's lowest, with those under 50 cm⁻¹ raised to that, and ideal gases with their full entropy. There's no tunnelling, and equivalent paths count once. Diffusion and a molecule's landing in its adsorbed state are assumed to have no barrier. An atom joins or leaves a solid, with no barrier, as a bare adatom. On a flat face a lone one usually lies well above the solid, so the last ligand may leave more easily at a real step or island. A metal atom can also do so with one of the face's O, as at a kink, and in a further run with one halogen. Either can give etching, which may or may not be real. Where DFT's layers of a compound film's own elements, or of Al or Zn, gather into islands, atoms also pass straight between those and the solids, which can speed etching as well as growth, though a step's values are a lone adatom's. Other atoms first have to leave theirs.", "simulation": "Our own mean-field rate equations, with 15 sites a nm² and nothing fitted to measurements, ran from the clean face for up to 100 cycles. Residues can go on building up for thousands, so even a growth that isn't marked as still changing may later fall, or stop. By-products never return, one with a metal, Si or B but no C or H leaves no faster than its vapour pressure in that functional allows (where it isn't also a reactant, and the calculated solids and 100 Pa of O2 can make it up; RPBE's is often many powers of ten above the others', and can give false etching), and the face keeps its structure. In a cycle, residues stay on top and block the face, and a solid that their chemical potentials favour is only noted. The precursor was also run by itself, on the steps that all its cycles on this face share, and once more with its metal's carbides, nitrides, oxides and phosphides free to grow and one atomic layer of the film within reach. Any carbon of its own can also become graphite, with no barrier, in a third such run, and in no other. In those three its own O, and its N except on a nitride, are crowded as its other fragments are. No other solid has a surface of its own, so the model can miss the growth of an oxide that ends a real window. The cycles ended sooner only where they repeated exactly, or were very slow to integrate. Any others are marked as still changing if their deposit varied by over 5% plus 0.005 atoms a nm² in the last 30, unless they swing. A swing's mean can depend on the time steps. Bare foreign adatoms that are under 1e-20 a site name no solid, unless the face also holds islands of them, or bare carbon chains.", "crowding": "A fragment's binding weakens as in DFT's layers of it, or of one with the same two or more atoms other than H, and steeply beyond the densest, which a small cell can make too sharp for a large ligand. Any other, and NH3, is raised by the layer's spreading pressure times its van der Waals footprint, and if it's volatile by at most its binding. Any attraction in DFT's layers is left out, unless single atoms gather into islands. A gas with a calculated vapour pressure counts as volatile above 1e-4 Pa, a sharp switch that can itself start or stop the growth. Only this cycle's own layers lend their curves, so another cycle on this face may crowd the same fragment differently. A molecule that may lie on top of the layer takes almost no room, so one that evaporates slowly can pile up past a layer. A metal complex's saddle is raised as its reactants are, and any other by the mean of its two sides. There are no hydrogen bonds between unlike species, so NH3 and H2O are hindered too much. In 5678 of our rev-vdW-DF2 calculations of a fragment or a saddle in a layer of another, made after this rule was chosen, the mean rise was 0.52 eV, and 0.80 eV by this rule, whose mean error was 0.50 eV (77% of the rises' mean size). 40% of those layers were of O, CO, Cl or F, and 75% on pure metals. A full layer can jam, since a step's products need their whole size in it, which can give a false lack of growth. Growth can be very sensitive to those sizes: making one residue 7% smaller cut one cycle's a hundredfold, and giving fragments that differ only in H their own sizes, in place of one, moved some onsets by over 200 K, in several functionals alike. The model also assumes that H crowds only H, that bare metal atoms crowd only each other, that a co-reactant's own O, N, halogen, Si, B, Al or Zn species crowd only each other (but for O beside a halide or oxide precursor), and that all the rest crowd each other. In DFT's layers those groups do crowd each other. The assumption stands in for a real layer's defects and for reactions on top of it, so the groups' amounts can add up to more than a real face holds. One further run has a single group. Where a layer was calculated in two cells, and its lone fragment binds more strongly in the wider one than in the narrower, that gain is left out, as is any smaller repulsion."}, "checks_against_measurements": ["This model missed our pass mark against published processes (70% of each outcome right, and temperatures within 50 K, better than guessing their median and 75% in order). So did an earlier version, whose cases guided its changes. It ran at its own doses, on flat faces, and is fitted to no case, but wasn't built blind to any. Growth counted, self-limited or not, at any temperature that the paper tried, unless one foreign solid stayed favoured. The figures are rev-vdW-DF2's. Its new cases are too few for a pass. Of 6 processes that grew the metal, it grew it in 3, but all of those are just old cases with one more dose. In 6 that grew an oxide or a nitride, it grew no metal, but nothing else either. For 7 precursors, its temperatures of decomposition were a mean 219 K from the published ones (42% of the absolute temperature; +162 K with its sign), or 120 K (23%; +40 K) if their carbon can become graphite, against 85 K for guessing their median. Many of the published ones are only upper bounds, and one is disputed. On the old cases, which are no test of the changes, it grew the metal in 19 of the 24 that did (RPBE in 4, and rev-vdW-DF2 in 2 if every adsorbate crowds every other), and wrongly in 3 of the 11 that didn't. It was off by 78 K (16%; +58 K) in 18 lowest reported temperatures of growth, against 47 K for guessing, and by 267 K (50%; +255 K) in 8 of decomposition, or 126 K (24%; +37 K) with graphite, against 86 K. Temperatures outside 50 to 650 °C count as those ends, and without graphite 9 of the 15 precursors didn't decompose below 650 °C. Most of the processes that grew the metal burn the ligands of Ru, Rh or Ir, and none confirms the model's growth from a chloride, or of a silicide or an aluminide.", "The model also missed our pass mark on published processes for Co, Cu, Ni, Pt, W and four nitrides, with no silicide or aluminide among them. They were listed beforehand, but the model was then changed after runs on closely related cycles, and a few weren't calculated. In rev-vdW-DF2 it grew the metal in 13 of 15 that did (7 if every adsorbate crowds every other, and 4 in RPBE), though two of those were only a Cu precursor's own decomposition. The count stayed at 13 until more of nitrogen's steps were added, which made it 14, but that came after these results had been seen, so the gain is no test. It grew the metal in just 2 of 12 more that had been set aside as poorer tests. It grew a conducting nitride in 2 of 10 that did, and only from 450 °C. Of 28 that gave an oxide, another nitride or nothing, it wrongly grew the conductor in 11 (4 with that crowding), and nothing in 14. With O₂ or O₃ as the only co-reactant, all 12 processes of Co, Cu, Ni and W really gave oxides, but it gave the metal in 7. It was off by a mean 122 K (23% of the absolute temperature; +89 K with its sign) in 11 lowest reported temperatures of growth, most of all on the nitrides, against 79 K for guessing their median. In 11 temperatures of decomposition, many only bounds and none on Cu or Ni, it was off by 264 K (51%; +264 K), or 135 K (26%; +84 K) with graphite, against 66 K. Those figures count as 650 °C the 2 that didn't grow below that, and the 7 that didn't decompose (1 with graphite).", "Against the tabulated enthalpies of 26 whole reactions of 12 precursors (halides, carbonyls and RuO₄), for each molecule of precursor, the mean absolute error was 1.57 eV (47% of the mean size) in rev-vdW-DF2, 1.59 (47%) in r²SCAN+rVV10, 1.94 (57%) in optB88-vdW and 1.76 (52%) in RPBE. Every one was too far uphill in every method, so the methods' spread doesn't show this error. VASP repeated three of them in all but RPBE, and was a further 0.05 to 0.36 eV uphill (2% to 13% of the error). In rev-vdW-DF2, 93 differences between them of over 0.3 eV (5.1 on average) were 15% off, and 95% had the right sign. So rev-vdW-DF2 missed our pass mark (0.5 eV and 15%). For 3 that burn two precursors' ligands, the mean absolute error was 5.53 eV (8.9% of the mean size) in rev-vdW-DF2, 4.46 (7.1%) in r²SCAN+rVV10, 5.67 (9.1%) in optB88-vdW and 4.88 (7.8%) in RPBE. So rev-vdW-DF2 missed our pass mark (the same).", "Against 15 barriers of small molecules on Ru, Rh, Ir and NiAl, derived from measurements (three are those of functionals that match molecular beams, one of them RPBE), the mean absolute error was 0.41 eV (46% of the mean size) in rev-vdW-DF2, 0.50 (55%) in r²SCAN+rVV10, 0.35 (39%) in optB88-vdW and 0.16 (18%) in RPBE. On average rev-vdW-DF2 put the 7 from the gas 0.56 eV (77%) too low, the 5 splittings on the surface 0.29 eV (31%) too low and the 3 recombinations 0.28 eV (22%) too high. In rev-vdW-DF2, 29 differences between them of over 0.2 eV (0.87 on average) were 58% off, and 86% had the right sign. So rev-vdW-DF2 missed our pass mark (0.2 eV and 25%, with differences under 50% off and 85% right in sign). RPBE met it. Trends between faces are barely tested. No measured case had a halogen, a precursor or a large ligand, or was on Mo or a silicide.", "Against 9 binding energies of H, O and small molecules on Ru, Rh and Ir, derived from measurements, the mean absolute error was 0.33 eV (29% of the mean size) in rev-vdW-DF2, 0.49 (43%) in r²SCAN+rVV10, 0.33 (29%) in optB88-vdW and 0.29 (25%) in RPBE. In rev-vdW-DF2, all of them were too strong. RPBE's error is mostly that of NH₃ and two alkanes, which it binds too weakly or not at all. In rev-vdW-DF2, 7 differences between them of over 0.2 eV (0.61 on average) were 25% off, and 100% had the right sign. So rev-vdW-DF2 missed our pass mark (0.2 eV and 25%, with differences under 50% off and 85% right in sign). Trends between faces are barely tested. No measured case had a halogen, a precursor or a large ligand, or was on Mo or a compound."], "this_network": {"fragments": 85, "steps": {"with a saddle": 117, "with no saddle on their lowest proposed path": 1, "with an estimated top": 3}, "layers": 13}, "how_steps_are_given": "Each functional's list is the reaction energy and the barrier (electronic, in eV), and log10 of the rate constant per second at 200, 300 and 400 °C. All are for the bare face, and count from reactants that lie apart, so crowding changes them. A rate is the constant times each reactant's coverage, and a landing's is for one site at its dose's pressure. The bonds and the prefactor are rev-vdW-DF2's, and the prefactor goes with the electronic barrier at 300 °C. The lists of fastest steps rank only scissions, chosen transfers and desorption, and not additions or most other reverse steps, which may be faster.", "cycle": {"simulation": "rev-vdW-DF2's at 400 °C", "outcome": "no growth of Ni, with solid C favoured", "route": "A closed route for one unit of film, which doesn't run at any useful rate. It's pieced together from the commonest steps in any of that simulation's cycles, with a preference for taking up a co-reactant and for ordinary by-products.", "net": {"reaction": "Ni(CH2CHCH2)Cp(g) + 3 CH3CH2OH(g) → Ni(s) + 8/3 CH3CHCH2(g) + 3 CH3CHO(g)", "electronic energy, and free energy at 200, 300 and 400 °C with each gas at 1 bar, in eV": {"rev-vdW-DF2": [0.39, -1.47, -1.8, -2.13], "r²SCAN+rVV10": [0.63, -1.23, -1.57, -1.89], "optB88-vdW": [0.19, -1.67, -2.0, -2.33], "RPBE": [-0.21, -2.07, -2.4, -2.73]}, "agreement": "The functionals agree on the sign at 300 °C, where they differ by up to 0.83 eV, or 43% of its mean size.", "by_other_methods": {"about": "Enthalpy at 298 K, partly from measurement. The gases and the solid's free atoms are in each method, in Gaussians, with rev-vdW-DF2's vibrations. The atoms condense by their elements' measured enthalpies of sublimation (CRC Handbook, 2000), and a compound forms from its elements in rev-vdW-DF2. It has no spin–orbit coupling, whose lowering of a heavy atom would put deposition further downhill. No rate or simulation uses it. Against the tabulated enthalpies of 12 reductions of gaseous halides and oxides by H₂, the mean absolute error was 0.46 eV (20% of the mean size) in ωB97M-V, 0.55 (23%) in ωB97M(2) and 0.35 (15%) in CCSD(T). So ωB97M-V missed our pass mark (0.5 eV and 15%). On the 26 reactions by which the slabs' methods were checked, the mean absolute error was 0.72 eV (21% of the mean size) in ωB97M-V, 0.85 (25%) in ωB97M(2) and 0.32 (9.4%) in CCSD(T). On the 3 that burn ligands, the mean absolute error was 1.68 eV (2.7% of the mean size) in ωB97M-V, 1.68 (2.7%) in ωB97M(2) and 0.32 (2.1%) in CCSD(T) (on the 1 that gave a value). No scored case had Rh or Ir. The double hybrid ωB97M(2) can break down on Ni and Co complexes: it gives 4.0 eV for Ni(CO)4 → Ni + 4 CO, over twice CCSD(T)'s 1.9. No scored case had Co.", "enthalpy_at_25_°C_eV": {"CCSD(T)": 0.65, "ωB97M-V": -0.44, "ωB97M(2)": 1.55}}}, "doses": [{"dose": "Ni(CH2CHCH2)Cp", "sum": "Ni(CH2CHCH2)Cp(g) + 3 CCHCHC* → Ni(s) + 8/3 CH3CHCH2(g) + 6 C2*", "steps": [{"step": "Ni(CH2CHCH2)Cp(g) → Ni(CH2CHCH2)(Cp)*", "rev-vdW-DF2": [-1.08, 0.0, 3.8, 3.8, 3.7], "r²SCAN+rVV10": [-1.18, 0.0, 3.8, 3.8, 3.7], "optB88-vdW": [-1.03, 0.0, 3.8, 3.8, 3.7], "RPBE": [0.55, 0.55, -6.0, -4.9, -4.1]}, {"step": "Ni(CH2CHCH2)(Cp)* → Ni(cyclo[CCHCHCHCH])(CH2CHCH2)* + H*", "rev-vdW-DF2": [-1.73, 0.55, 8.1, 9.0, 9.6], "r²SCAN+rVV10": [-1.84, 0.5, 8.6, 9.3, 9.9], "optB88-vdW": [-1.71, 0.53, 8.3, 9.1, 9.7], "RPBE": [-1.18, 0.42, 9.5, 10.1, 10.6], "bonds_at_the_saddle": "C–H 1.65 Å", "log10_prefactor": 13.8}, {"step": "Ni(cyclo[CCHCHCHCH])(CH2CHCH2)* → Ni(CH2CHCH2)* + cyclo[CCHCHCHCH]*", "note": "Its lowest proposed path only rose, with no saddle, so the barrier is a lower bound for that path.", "rev-vdW-DF2": [0.91, 0.91, 4.4, 6.0, 7.1], "r²SCAN+rVV10": [1.04, 1.04, 3.0, 5.0, 6.4], "optB88-vdW": [0.88, 0.88, 4.7, 6.4, 7.4], "RPBE": [0.62, 0.69, 6.1, 7.3, 8.2], "log10_prefactor": 14.0}, {"step": "cyclo[CCHCHCHCH]* → CHCHCHCHC*", "rev-vdW-DF2": [-0.25, 0.58, 7.0, 8.0, 8.7], "r²SCAN+rVV10": [-0.37, 0.61, 6.7, 7.7, 8.5], "optB88-vdW": [-0.23, 0.65, 6.2, 7.4, 8.2], "RPBE": [-0.17, 0.7, 5.7, 6.9, 7.8], "bonds_at_the_saddle": "C–C 1.92 Å", "log10_prefactor": 13.1}, {"step": "CHCHCHCHC* → CHCCHCHC* + H*", "rev-vdW-DF2": [-0.28, 0.75, 6.7, 7.9, 8.8], "r²SCAN+rVV10": [-0.09, 0.98, 4.2, 5.9, 7.0], "optB88-vdW": [-0.24, 0.76, 6.6, 7.8, 8.6], "RPBE": [-0.29, 0.72, 7.0, 8.2, 9.0], "bonds_at_the_saddle": "C–H 1.52 Å", "log10_prefactor": 14.5}, {"step": "CHCCHCHC* → CCHCHC* + CH*", "rev-vdW-DF2": [0.39, 1.11, 1.4, 3.4, 4.8], "r²SCAN+rVV10": [0.41, 1.06, 1.9, 3.8, 5.2], "optB88-vdW": [0.43, 1.18, 0.7, 2.8, 4.3], "RPBE": [0.55, 1.32, -0.8, 1.6, 3.3], "bonds_at_the_saddle": "C–C 1.93 Å", "log10_prefactor": 13.2}, {"step": "CCHCHC* → 2 CHC*", "times": "4", "rev-vdW-DF2": [0.29, 1.38, -0.5, 2.0, 3.8], "r²SCAN+rVV10": [0.21, 1.32, 0.2, 2.5, 4.2], "optB88-vdW": [0.34, 1.45, -1.2, 1.4, 3.3], "RPBE": [0.37, 1.49, -1.6, 1.1, 3.0], "bonds_at_the_saddle": "C–C 1.98 Å", "log10_prefactor": 14.2}, {"step": "CHC* → C2* + H*", "times": "19/3", "rev-vdW-DF2": [0.51, 1.3, 1.0, 3.1, 4.7], "r²SCAN+rVV10": [0.42, 1.28, 1.2, 3.3, 4.8], "optB88-vdW": [0.53, 1.35, 0.4, 2.6, 4.2], "RPBE": [0.57, 1.35, 0.4, 2.7, 4.3], "bonds_at_the_saddle": "C–H 1.46 Å", "log10_prefactor": 14.5}, {"step": "Ni(CH2CHCH2)* + H* → Ni* + CH3CHCH2*", "note": "Its top is the highest of several saddles.", "rev-vdW-DF2": [0.36, 0.79, 4.4, 5.8, 6.8], "r²SCAN+rVV10": [0.25, 0.74, 5.0, 6.3, 7.2], "optB88-vdW": [0.38, 0.89, 3.3, 4.9, 6.0], "RPBE": [0.65, 1.15, 0.6, 2.7, 4.1], "bonds_at_the_saddle": "Ni–C 1.96 Å, C–H 1.75 Å", "log10_prefactor": 12.8}, {"step": "CHC* + H* → C2H2*", "times": "5/3", "rev-vdW-DF2": [-0.31, 0.82, 5.1, 6.6, 7.7], "r²SCAN+rVV10": [-0.29, 0.84, 4.9, 6.5, 7.6], "optB88-vdW": [-0.34, 0.83, 4.9, 6.5, 7.6], "RPBE": [-0.39, 0.85, 4.8, 6.3, 7.5], "bonds_at_the_saddle": "C–H 1.77 Å", "log10_prefactor": 13.8}, {"step": "C2* → 2 C*", "times": "1/3", "rev-vdW-DF2": [0.36, 1.46, -2.3, 0.4, 2.3], "r²SCAN+rVV10": [0.66, 1.79, -5.7, -2.5, -0.2], "optB88-vdW": [0.37, 1.49, -2.6, 0.1, 2.0], "RPBE": [0.51, 1.56, -3.3, -0.4, 1.6], "bonds_at_the_saddle": "C–C 2.00 Å", "log10_prefactor": 13.3}, {"step": "C* + H* → CH*", "times": "2/3", "rev-vdW-DF2": [-0.43, 0.87, 4.6, 6.2, 7.3], "r²SCAN+rVV10": [-0.42, 0.85, 4.8, 6.3, 7.5], "optB88-vdW": [-0.48, 0.88, 4.5, 6.1, 7.3], "RPBE": [-0.58, 0.85, 4.7, 6.3, 7.4], "bonds_at_the_saddle": "C–H 1.73 Å", "log10_prefactor": 13.8}, {"step": "C2H2* + CH* → CHCHCH*", "times": "5/3", "rev-vdW-DF2": [0.28, 1.04, 1.8, 3.7, 5.1], "r²SCAN+rVV10": [0.17, 0.98, 2.4, 4.3, 5.5], "optB88-vdW": [0.23, 1.06, 1.5, 3.5, 4.9], "RPBE": [0.25, 1.05, 1.6, 3.6, 5.0], "bonds_at_the_saddle": "C–C 1.98 Å", "log10_prefactor": 12.9}, {"step": "CHCHCH* + H* → CH2CHCH*", "times": "5/3", "rev-vdW-DF2": [0.13, 0.58, 7.1, 8.2, 9.0], "r²SCAN+rVV10": [0.06, 0.56, 7.3, 8.4, 9.1], "optB88-vdW": [0.11, 0.6, 6.9, 8.1, 8.9], "RPBE": [0.05, 0.56, 7.3, 8.4, 9.1], "bonds_at_the_saddle": "C–H 1.70 Å", "log10_prefactor": 13.3}, {"step": "CH2CHCH* + H* → CH2CHCH2*", "times": "5/3", "rev-vdW-DF2": [0.0, 0.56, 7.5, 8.5, 9.3], "r²SCAN+rVV10": [-0.01, 0.58, 7.2, 8.3, 9.1], "optB88-vdW": [-0.04, 0.56, 7.4, 8.5, 9.2], "RPBE": [-0.07, 0.56, 7.5, 8.5, 9.3], "bonds_at_the_saddle": "C–H 1.75 Å", "log10_prefactor": 13.4}, {"step": "CH2CHCH2* + H* → CH3CHCH2*", "times": "5/3", "rev-vdW-DF2": [0.25, 0.72, 5.3, 6.8, 7.8], "r²SCAN+rVV10": [0.3, 0.88, 3.6, 5.4, 6.6], "optB88-vdW": [0.12, 0.65, 6.1, 7.4, 8.3], "RPBE": [-0.08, 0.52, 7.4, 8.5, 9.3], "bonds_at_the_saddle": "C–H 1.44 Å", "log10_prefactor": 13.1}, {"step": "CH3CHCH2* → CH3CHCH2(g)", "times": "8/3", "rev-vdW-DF2": [1.11, 1.11, 5.8, 7.8, 9.1], "r²SCAN+rVV10": [1.31, 1.31, 3.6, 6.0, 7.6], "optB88-vdW": [1.04, 1.04, 6.5, 8.4, 9.6], "RPBE": [0.05, 0.05, 13.0, 13.1, 13.1], "log10_prefactor": 17.5}, {"step": "Ni* → Ni(s)", "reaction_energy_eV": {"rev-vdW-DF2": -1.17, "r²SCAN+rVV10": -1.26, "optB88-vdW": -1.11, "RPBE": -1.05}}]}, {"dose": "CH3CH2OH", "sum": "3 CH3CH2OH(g) + 6 C2* → 3 CH3CHO(g) + 3 CCHCHC*", "steps": [{"step": "CH3CH2OH(g) → CH3CH2OH*", "times": "3", "rev-vdW-DF2": [-0.65, 0.0, 5.1, 5.0, 5.0], "r²SCAN+rVV10": [-0.83, 0.0, 5.1, 5.0, 5.0], "optB88-vdW": [-0.73, 0.0, 5.1, 5.0, 5.0], "RPBE": [0.07, 0.07, 0.4, 0.8, 1.0]}, {"step": "CH3CH2OH* → CH3CH2O* + H*", "times": "3", "rev-vdW-DF2": [-0.64, 0.85, 5.8, 7.0, 7.9], "r²SCAN+rVV10": [-0.87, 0.93, 5.0, 6.3, 7.3], "optB88-vdW": [-0.61, 0.89, 5.4, 6.7, 7.6], "RPBE": [-0.35, 0.97, 4.5, 6.0, 7.0], "bonds_at_the_saddle": "O–H 1.51 Å", "log10_prefactor": 14.5}, {"step": "CH3CH2O* → CH3CHO* + H*", "times": "3", "rev-vdW-DF2": [0.22, 0.86, 5.6, 7.0, 7.9], "r²SCAN+rVV10": [0.37, 0.98, 4.4, 5.9, 7.0], "optB88-vdW": [0.29, 0.95, 4.7, 6.2, 7.2], "RPBE": [0.42, 1.0, 4.1, 5.7, 6.8], "bonds_at_the_saddle": "C–H 1.54 Å", "log10_prefactor": 14.5}, {"step": "CH3CHO* → CH3CHO(g)", "times": "3", "rev-vdW-DF2": [0.87, 0.87, 9.1, 10.5, 11.5], "r²SCAN+rVV10": [1.16, 1.16, 6.0, 8.0, 9.4], "optB88-vdW": [0.9, 0.9, 8.8, 10.3, 11.4], "RPBE": [-0.13, 0.0, 13.0, 13.1, 13.1], "log10_prefactor": 18.2}, {"step": "C2* + H* → CHC*", "times": "6", "rev-vdW-DF2": [-0.51, 0.79, 5.5, 6.9, 7.9], "r²SCAN+rVV10": [-0.42, 0.86, 4.7, 6.3, 7.4], "optB88-vdW": [-0.53, 0.82, 5.1, 6.6, 7.6], "RPBE": [-0.57, 0.78, 5.6, 7.0, 7.9], "bonds_at_the_saddle": "C–H 1.46 Å", "log10_prefactor": 13.8}, {"step": "2 CHC* → CCHCHC*", "times": "3", "rev-vdW-DF2": [-0.29, 1.1, 1.1, 3.2, 4.6], "r²SCAN+rVV10": [-0.21, 1.11, 1.0, 3.1, 4.5], "optB88-vdW": [-0.34, 1.11, 1.0, 3.1, 4.6], "RPBE": [-0.37, 1.12, 0.9, 3.0, 4.5], "bonds_at_the_saddle": "C–C 1.98 Å", "log10_prefactor": 12.8}]}]}, "competing_reactions": {"fastest_steps_of_each_reactant_and_ligand": {"Ni(CH2CHCH2)(Cp)*": [{"step": "Ni(CH2CHCH2)(Cp)* → Ni(cyclo[CCHCHCHCH])(CH2CHCH2)* + H*", "values": "as above"}, {"step": "Ni(CH2CHCH2)(Cp)* → Ni(CH2CHCH2)* + (Cp)*", "rev-vdW-DF2": [-1.5, 8.1, 8.8, 9.3], "r²SCAN+rVV10": [-1.48, 0.52, 7.5, 8.3, 8.9], "optB88-vdW": [-1.55, 0.48, 8.0, 8.7, 9.2], "RPBE": [-1.3, 0.77, 4.9, 6.1, 7.0], "bonds_at_the_saddle": "Ni–C 1.99 Å", "log10_prefactor": 12.9}, {"step": "Ni(CH2CHCH2)(Cp)* → Ni(CH2CHCH)(Cp)* + H*", "rev-vdW-DF2": [-1.61, 0.55, 7.8, 8.6, 9.2], "r²SCAN+rVV10": [-1.85, 0.51, 8.2, 8.9, 9.5], "optB88-vdW": [-1.55, 0.55, 7.8, 8.6, 9.2], "RPBE": [-1.2, 0.4, 9.4, 9.9, 10.3], "bonds_at_the_saddle": "C–H 1.50 Å", "log10_prefactor": 13.4}, {"step": "Ni(CH2CHCH2)(Cp)* → Ni(CH2CHCH2)Cp(g)", "rev-vdW-DF2": [1.08, 1.08, 5.5, 7.4, 8.8], "r²SCAN+rVV10": [1.18, 1.18, 4.4, 6.5, 8.0], "optB88-vdW": [1.03, 1.03, 6.1, 7.9, 9.1], "RPBE": [-0.55, 0.0, 13.0, 13.1, 13.1], "log10_prefactor": 16.9}], "CH3CH2OH*": [{"step": "CH3CH2OH* → CH3CH2OH(g)", "rev-vdW-DF2": [0.65, 0.65, 9.9, 10.9, 11.6], "r²SCAN+rVV10": [0.83, 0.83, 8.0, 9.4, 10.3], "optB88-vdW": [0.73, 0.73, 9.1, 10.3, 11.1], "RPBE": [-0.07, 0.0, 13.0, 13.1, 13.1], "log10_prefactor": 16.7}, {"step": "CH3CH2OH* → CH3CHOH* + H*", "rev-vdW-DF2": [0.07, 0.77, 6.4, 7.5, 8.3], "r²SCAN+rVV10": [0.12, 0.95, 4.4, 5.9, 6.9], "optB88-vdW": [0.15, 0.87, 5.3, 6.6, 7.6], "RPBE": [0.38, 0.88, 5.2, 6.5, 7.5], "bonds_at_the_saddle": "C–H 1.60 Å", "log10_prefactor": 14.3}, {"step": "CH3CH2OH* → CH3CH2O* + H*", "values": "as above"}], "CH2CHCH2*": [{"step": "CH2CHCH2* → CH2CHCH* + H*", "rev-vdW-DF2": [0.0, 0.55, 8.3, 9.1, 9.7], "r²SCAN+rVV10": [0.01, 0.59, 7.9, 8.8, 9.4], "optB88-vdW": [0.04, 0.6, 7.8, 8.7, 9.4], "RPBE": [0.07, 0.62, 7.5, 8.5, 9.2], "bonds_at_the_saddle": "C–H 1.75 Å", "log10_prefactor": 14.0}], "(Cp)*": [{"step": "(Cp)* → CHCHCHCHCH*", "rev-vdW-DF2": [0.52, 0.9, 3.6, 5.2, 6.3], "r²SCAN+rVV10": [0.49, 0.91, 3.6, 5.1, 6.3], "optB88-vdW": [0.61, 0.97, 2.9, 4.6, 5.8], "RPBE": [0.7, 1.02, 2.4, 4.2, 5.4], "bonds_at_the_saddle": "C–C 2.04 Å", "log10_prefactor": 13.2}, {"step": "(Cp)* → cyclo[CCHCHCHCH]* + H*", "rev-vdW-DF2": [0.67, 1.19, 2.2, 4.2, 5.6], "r²SCAN+rVV10": [0.68, 1.25, 1.6, 3.7, 5.1], "optB88-vdW": [0.72, 1.24, 1.6, 3.7, 5.2], "RPBE": [0.74, 1.28, 1.2, 3.4, 4.9], "bonds_at_the_saddle": "C–H 1.89 Å", "log10_prefactor": 14.7}]}, "the_precursor_alone": {"about": "One dose and purge of the precursor on the clean face at 400 °C, in rev-vdW-DF2's simulation.", "gases_given_off_less_taken_up_per_nm2": {"H2(g)": 6.8, "Ni(CH2CHCH2)Cp(g)": -2.2, "C2H2(g)": 0.0097}, "left_on_each_nm2": {"CCHCHC*": 2.3, "CCHCCHC*": 0.99, "CHCCHC*": 0.78}, "one_of_its_routes": "Ni(CH2CHCH2)Cp(g) → Ni(s) + 2 CCHCHC* + 3 H2(g)", "steps": [{"step": "Ni(CH2CHCH2)Cp(g) → Ni(CH2CHCH2)(Cp)*", "values": "as above"}, {"step": "Ni(CH2CHCH2)(Cp)* → Ni(cyclo[CCHCHCHCH])(CH2CHCH2)* + H*", "values": "as above"}, {"step": "Ni(cyclo[CCHCHCHCH])(CH2CHCH2)* → Ni(CH2CHCH2)* + cyclo[CCHCHCHCH]*", "values": "as above"}, {"step": "cyclo[CCHCHCHCH]* → CHCHCHCHC*", "values": "as above"}, {"step": "CHCHCHCHC* → CHCCHCHC* + H*", "values": "as above"}, {"step": "CHCCHCHC* → CCHCHC* + CH*", "values": "as above"}, {"step": "Ni(CH2CHCH2)* → Ni* + CH2CHCH2*", "rev-vdW-DF2": [0.11, 0.42, 7.8, 8.5, 9.0], "r²SCAN+rVV10": [-0.05, 0.32, 8.9, 9.4, 9.8], "optB88-vdW": [0.26, 0.46, 7.4, 8.1, 8.7], "RPBE": [0.72, 0.9, 2.7, 4.3, 5.4], "bonds_at_the_saddle": "Ni–C 2.65 Å", "log10_prefactor": 12.2}, {"step": "CH2CHCH2* → CH2CHCH* + H*", "values": "as above"}, {"step": "CH2CHCH* → CHCHCH* + H*", "rev-vdW-DF2": [-0.13, 0.45, 9.5, 10.1, 10.6], "r²SCAN+rVV10": [-0.06, 0.5, 8.9, 9.7, 10.3], "optB88-vdW": [-0.11, 0.49, 9.0, 9.8, 10.3], "RPBE": [-0.05, 0.51, 8.8, 9.6, 10.2], "bonds_at_the_saddle": "C–H 1.70 Å", "log10_prefactor": 14.1}, {"step": "CHCHCH* → C2H2* + CH*", "rev-vdW-DF2": [-0.28, 0.75, 5.2, 6.6, 7.6], "r²SCAN+rVV10": [-0.17, 0.81, 4.7, 6.1, 7.1], "optB88-vdW": [-0.23, 0.83, 4.5, 6.0, 7.0], "RPBE": [-0.25, 0.81, 4.7, 6.1, 7.2], "bonds_at_the_saddle": "C–C 1.98 Å", "log10_prefactor": 13.2}, {"step": "2 CH* → C2H2*", "rev-vdW-DF2": [-0.32, 0.75, 5.0, 6.5, 7.4], "r²SCAN+rVV10": [-0.52, 0.66, 6.0, 7.3, 8.1], "optB88-vdW": [-0.28, 0.78, 4.6, 6.1, 7.2], "RPBE": [-0.31, 0.78, 4.7, 6.2, 7.2], "bonds_at_the_saddle": "C–C 1.90 Å", "log10_prefactor": 13.0}, {"step": "C2H2* → CHC* + H*", "times": "2", "rev-vdW-DF2": [0.31, 1.13, 2.9, 4.8, 6.1], "r²SCAN+rVV10": [0.29, 1.13, 2.9, 4.8, 6.2], "optB88-vdW": [0.34, 1.17, 2.4, 4.4, 5.8], "RPBE": [0.39, 1.24, 1.7, 3.9, 5.3], "bonds_at_the_saddle": "C–H 1.77 Å", "log10_prefactor": 14.7}, {"step": "2 CHC* → CCHCHC*", "values": "as above"}, {"step": "2 H* → H2*, with no saddle by assumption", "times": "3", "note": "Many starts of H2* fell apart as they relaxed on the learned potential PET-MAD, so the simulation lets it split and rejoin with no saddle, beside any path that has one. DFT didn't test that.", "reaction_energy_eV": {"rev-vdW-DF2": 0.82, "r²SCAN+rVV10": 0.85, "optB88-vdW": 0.79, "RPBE": 0.76}}, {"step": "H2* → H2(g)", "times": "3", "rev-vdW-DF2": [0.26, 0.26, 11.8, 12.2, 12.4], "r²SCAN+rVV10": [0.35, 0.35, 10.9, 11.4, 11.7], "optB88-vdW": [0.2, 0.2, 12.5, 12.7, 12.9], "RPBE": [0.0, 0.0, 13.0, 13.1, 13.1], "log10_prefactor": 14.4}, {"step": "Ni* → Ni(s)", "values": "as above"}]}, "by_thermodynamics": {"about": "Each reactant's most favourable overall reaction by itself or with the film, whatever its rate, among the calculated solids and this network's gases, by rev-vdW-DF2's free energy at 300 °C.", "Ni(CH2CHCH2)Cp": {"reaction": "Ni(CH2CHCH2)Cp(g) → Ni(s) + 11/2 C(s) + 5/2 CH4(g)", "electronic energy, and free energy at 200, 300 and 400 °C with each gas at 1 bar, in eV": {"rev-vdW-DF2": [-4.39, -5.11, -5.25, -5.38], "r²SCAN+rVV10": [-4.53, -5.25, -5.39, -5.52], "optB88-vdW": [-4.5, -5.22, -5.36, -5.49], "RPBE": [-3.59, -4.31, -4.45, -4.57]}, "agreement": "The functionals agree on the sign at 300 °C, where they differ by up to 0.94 eV, or 18% of its mean size."}, "CH3CH2OH": {"reaction": "CH3CH2OH(g) → 1/2 CO2(g) + 3/2 CH4(g)", "electronic energy, and free energy at 200, 300 and 400 °C with each gas at 1 bar, in eV": {"rev-vdW-DF2": [-0.68, -1.36, -1.48, -1.6], "r²SCAN+rVV10": [-0.68, -1.36, -1.48, -1.6], "optB88-vdW": [-0.71, -1.4, -1.52, -1.63], "RPBE": [-0.92, -1.61, -1.72, -1.84]}, "agreement": "The functionals agree on the sign at 300 °C, where they differ by up to 0.24 eV, or 15% of its mean size."}}, "decomposition_in_the_gas": {"method": "Single points in Gaussian bases in our DFT code, on PBE0-D3(BJ) structures, for the single steps that a search with the learned potential OrbMol-v2 found likeliest. Saddles have transition-state theory's rates, and bonds that break without one a ceiling, from rejoining at every collision. The rates are for 10 Pa of the vapour in 100 Pa of N2, and are forward ones alone, so less is lost where the products rejoin. Surfaces, chains and routes of several steps aren't counted, and can be far faster. Against 5 measured rates of silanes' and aluminium alkyls' eliminations at high pressure, the rates were off by a mean factor of 18.1 in ωB97M-V, 19.8 in PBE0-D3(BJ) and 86.0 in r²SCAN-D4. As free-energy barriers, in ωB97M-V, 8 differences between them of over 0.2 eV (0.68 on average) were 29% off, and 100% had the right sign. So ωB97M-V missed our pass mark (tenfold, with differences under 50% off and 85% right in sign). No transition metal's rate was checked, nor the slowing at low pressure. These rates aren't in the simulation.", "Ni(CH2CHCH2)Cp": {"fastest_at_400_°C": "Ni(CH2CHCH2)Cp → NiHCp + CH2CCH2", "doubts": ["Some of these results are doubtful; see the notes after them."], "log10 of a ceiling on the calculated channels' forward rate per second at 200, 300 and 400 °C": {"ωB97M-V": [-7.3, -2.6, 0.7], "PBE0-D3(BJ)": [-8.6, -3.6, -0.2], "r²SCAN-D4": [-12.4, -6.8, -2.9], "ωB97M(2)": [-23.1, -15.6, -10.4], "CCSD(T)": [-15.0, -8.9, -4.7]}, "notes_on_the_results": {"doubts": ["The fastest channel, Ni(CH2CHCH2)Cp → NiHCp + CH2CCH2, needs a change of spin, so its real rate may be lower by many powers of ten.", "ωB97M-V's energy of Ni(CH2CHCH2)Cp → NiHCp + CH2CCH2 is 70 kJ/mol below CCSD(T)'s 337 (both electronic), so the main value is unsure.", "The energy of Ni(CH2CHCH2)Cp → NiHCp + CH2CCH2 by ωB97M(2) lies 97 kJ/mol outside the other functionals' 267 to 313 (all electronic). Either side may be wrong."]}}, "CH3CH2OH": {"fastest_at_400_°C": "CH3CH2OH → C2H4 + H2O", "log10 of the calculated channels' forward rate per second at 200, 300 and 400 °C": {"ωB97M-V": [-16.4, -11.2, -7.5], "PBE0-D3(BJ)": [-16.1, -10.9, -7.2], "r²SCAN-D4": [-14.7, -9.7, -6.2], "ωB97M(2)": [-16.9, -11.6, -7.8], "CCSD(T)": [-17.1, -11.8, -7.9]}}}}, "simulated_growth": {"about": "Simulated every 25 °C. Growth is the metal's atoms a nm² in the last cycle, and counts from 0.15. It's unlimited, as in chemical vapour deposition, if it's over 30 or if a dose of the precursor by itself still deposits over a quarter as much after 200 to 1,900 s of it, on the shared steps, which lack any traps or routes that this cycle's add. That deposit may then still be changing, by tenfold or more. What one reactant deposits otherwise is named at about that share, and etching is a net loss of the metal. Such rates assume an endless supply of gas. Self-limited growth needn't be saturated, since the cycle may clear the residues that stop a reactant by itself. A window is where growth is self-limited, the metal's share of the deposit is within 9 at.% of the film's, the precursor doesn't go on depositing with its residues, and no foreign solid is named. One is named only if it's favoured at the end of every dose (in unlimited growth, of the precursor's), among the elements and the incomplete set of compounds, nearly all binary, that were calculated. The face also has to hold over one atom a nm² of each of its foreign elements, even if only in whole ligands, so a solid may be favoured within a window too. Of several, the one that gains most for each of its atoms is named, though another may be more stable. Where the cycles swing, and no solid passes that test in all of them, one that passes it in over half of them is named. All four functionals put every checked deposition from a halide, a carbonyl or RuO4 too far uphill, by about half of its enthalpy's mean size, so a lack of growth, or etching, may be false even where they agree.", "doubt": "With no Hubbard U, rev-vdW-DF2 forms NiO from its elements with a static energy of -1.50 eV, 40% less in size than r²SCAN+rVV10's -2.51, so it may miss an oxide. The precursor's carbon has no sink in the model's main runs, so any that stays shuts the face, and limits the growth by assumption. A lack of deposition by the precursor alone, or a window's upper end, is therefore no sign that it's stable. In the other limit, if its carbon can also become graphite with no barrier, which may be too easy, the precursor alone first goes on depositing at 300 °C in rev-vdW-DF2. Only bare C atoms and chains become graphite, so any other fragments can jam the face, and delay that by over 100 K.", "rev-vdW-DF2": {"outcomes": {"50 to 525 °C": "no growth of Ni, with solid C favoured", "550 to 650 °C": "unlimited growth, with solid C favoured"}, "°C": [100, 150, 200, 250, 300, 350, 400], "Ni in a cycle": [0, 0, 0, 0, 0, 0, 0], "Ni from the precursor alone, with no sink for its carbon": [0, 0, 0, 0, 0, 0, 0], "Ni from the precursor alone, if its residues can form solids, and its carbon graphite, with no barrier": [0, 0, 0, 0, 3.8, 17, 400], "C left in broken ligands by its first dose": [12, 14, 16, 17, 17, 17, 17], "at_400_°C_where_the_cycles_give_no_growth": {"left_on_each_nm2": {"CCHCCHC*": 1.7, "CCHCHC*": 1.6, "CHCCHC*": 0.6}}}, "r²SCAN+rVV10": {"outcomes": {"50 to 550 °C": "no growth of Ni, with solid C favoured", "575 to 650 °C": "unlimited growth, with solid C favoured"}, "°C": [100, 150, 200, 250, 300, 350, 400], "Ni in a cycle": [0, 0, 0, 0, 0, 0, 0.0055], "Ni from the precursor alone, with no sink for its carbon": [0, 0, 0.013, 0, 0, 0, 0], "Ni from the precursor alone, if its residues can form solids, and its carbon graphite, with no barrier": [0, 0, 0.021, 2.8, 9.4, 28, 540], "where_the_layer_swings_from_cycle_to_cycle_so_that_the_last_ones'_mean_is_given": "575 °C", "C left in broken ligands by its first dose": [11, 12, 13, 17, 18, 18, 18], "at_400_°C_where_the_cycles_give_no_growth": {"left_on_each_nm2": {"CCHCCHC*": 2.0, "CCHCHC*": 1.5, "CHCCHC*": 0.41, "C2*": 0.082}, "most_limiting_step": "C2H2* → C2H2(g), in the dose and purge of CH3CH2OH. Its barrier on the bare face is 2.99 eV. Made ten times faster both ways, it raises the growth a few cycles later from 0.0055 to 0.012, the most of 14 tried that pile up no residue. Over the last 20 of 200 more cycles the mean growth is 0.013 with that haste, and 0.0055 without."}}, "optB88-vdW": {"outcomes": {"50 to 475 °C": "no growth of Ni, with solid C favoured", "500 to 650 °C": "unlimited growth, with solid C favoured"}, "°C": [100, 150, 200, 250, 300, 350, 400], "Ni in a cycle": [0, 0, 0, 0, 0, 0, 0.011], "Ni from the precursor alone, with no sink for its carbon": [0, 0.0061, 0, 0, 0, 0, 0], "Ni from the precursor alone, if its residues can form solids, and its carbon graphite, with no barrier": [0, 0.0061, 0, 0, 2.7, 14, 260], "C left in broken ligands by its first dose": [12, 13, 16, 16, 17, 17, 17], "at_400_°C_where_the_cycles_give_no_growth": {"left_on_each_nm2": {"CCHCHC*": 1.8, "CCHCCHC*": 1.7, "CHCCHC*": 0.28, "C2*": 0.072}, "most_limiting_step": "Ni(CH2CHCH2)(Cp)* → Ni(CH2CHCH)(Cp)* + H*, in the dose and purge of Ni(CH2CHCH2)Cp. Its barrier on the bare face is 0.55 eV. Made ten times faster both ways, it raises the growth a few cycles later from 0.011 to 0.025, the most of 28 tried that pile up no residue. Over the last 20 of 200 more cycles the mean growth is 0.023 with that haste, and 0.011 without."}}, "RPBE": {"outcomes": {"50 to 650 °C": "no growth of Ni"}, "°C": [100, 150, 200, 250, 300, 350, 400], "Ni in a cycle": [0, 0, 0, 0, 0, 0, 0], "Ni from the precursor alone, with no sink for its carbon": [0, 0, 0, 0, 0, 0, 0], "Ni from the precursor alone, if its residues can form solids, and its carbon graphite, with no barrier": [0, 0, 0, 0, 0, 0, 0], "C left in broken ligands by its first dose": [0, 0, 0, 0, 0, 0, 0], "at_400_°C_where_the_cycles_give_no_growth": {"left_on_each_nm2": {}, "most_limiting_step": "Ni(CH2CHCH2)(Cp)* → Ni(cyclo[CCHCHCHCH])(CH2CHCH2)* + H*, in the dose and purge of Ni(CH2CHCH2)Cp. Its barrier on the bare face is 0.42 eV. Made ten times faster both ways, it raises the growth a few cycles later from 1e-05 to 7e-05, the most of 37 tried that pile up no residue. Over the last 20 of 200 more cycles the mean growth is 6.9e-05 with that haste, and 1e-05 without."}}, "rev-vdW-DF2, if every adsorbate crowds every other": {"50 to 500 °C": "no growth of Ni, with solid C favoured", "525 to 650 °C": "unlimited growth, with solid C favoured"}}, "one_simulated_cycle": {"about": "Cycle 100 of rev-vdW-DF2's simulation at 400 °C, on each nm². Only the largest amounts are given.", "doses": [{"dose": "Ni(CH2CHCH2)Cp", "gases_given_off_less_taken_up": {"C2H2(g)": 0.0091}, "left_after_its_purge": {"CCHCCHC*": 1.7, "CCHCHC*": 1.7, "CHCCHC*": 0.61}}, {"dose": "CH3CH2OH", "gases_given_off_less_taken_up": {"C2H2(g)": 0.01}, "left_after_its_purge": {"CCHCCHC*": 1.7, "CCHCHC*": 1.6, "CHCCHC*": 0.6}}]}, "simulated_window_up_to_400_°C": {"rev-vdW-DF2": "none", "r²SCAN+rVV10": "none", "optB88-vdW": "none", "RPBE": "none", "agreement": "No functional has one.", "rev-vdW-DF2, if every adsorbate crowds every other": "none"}}